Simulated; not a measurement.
{"formula": "Sr3Al3Ge2SbO14", "space_group": "P321", "property": "point defect", "of": {"defect": "Si on Al's site"}, "method": {"name": "HSE06 supercell at one k-point, with the atoms held where r²SCAN left them after a search in PBEsol, and corrected for its size", "program": "VASP 6.6.1, with our DFT code for the band gap and the permittivities, and pydefect 0.10.1 for the correction"}, "notes": ["Charges from +1 to −1 were calculated, in a supercell of 69 atoms whose images lie 9.7 Å apart. There, at one mean-value k-point, away from Γ, VASP relaxed eleven defect structures with PBEsol, and then, with r²SCAN, the best at each charge that the defect held. A relaxation stops, often at its first step in the second functional, once it is predicted to gain under 4 meV more in the first or 8 meV in the second, and that gain is counted. One that runs out of steps may have up to 50 meV left. The size correction (after Kumagai and Oba) uses a static permittivity of 9.5 to 12.5 by axis.", "VASP then ran HSE06 on three of the defect's structures and on the perfect cell, with the atoms held. Those are the states that were stable in r²SCAN or might become so, and the hybrid hasn't tested any other charge. The valence-band top is the perfect cell's highest level, moved by r²SCAN's step from its k-point to the true top, and the gap of 5.5 eV is HSE06's by our DFT code. These values leave out spin–orbit coupling, which hardly changes the ground state's gap.", "Only the nearest neighbours are listed, so longer bonds may be left out.", "The remaining notes are on the crystal's structure and ground state.", "The gap in r²SCAN is typically 20 to 30% too narrow, by our tests."], "caution": "Some of these results are doubtful; see the notes after them.", "structure": {"cell": {"a": 8.311, "c": 5.051}, "sites": [["Sr", "3e", 0.4259, 0, 0], ["Al", "3f", 0.7512, 0, 0.5], ["Ge", "2d", "1/3", "2/3", 0.4771], ["Sb", "1a", 0, 0, 0], ["O", "2d", "1/3", "2/3", 0.8167], ["O", "6g", 0.0968, 0.2195, 0.7633], ["O", "6g", 0.1586, 0.6998, 0.334]], "relaxed_in": "r²SCAN", "starting_structure": "a calculated one from the Materials Cloud three-dimensional crystals database, as copied in the data set Massive Atomic Diversity"}, "values": {"host_band_gap_eV": 5.47, "stable_charges": null, "transition_levels": [{"charges": "+1/-1", "above_valence_band_eV": null, "below_conduction_band_eV": null}]}, "ground_state": {"method": "r²SCAN", "program": "our DFT code", "energy_above_hull_meV_per_atom": 0, "magnetic_order": "none"}, "notes_on_the_results": {"notes": ["As the Fermi level rises through the gap, the defect's charge seems to go from +1 to −1. (+1/−1) isn't settled: at a charge of 0, the study in r²SCAN, with self-interaction taken out, traps its electron, and the hybrid binds it less than that study does, and by under 0.6 eV if at all, on a structure from that study. Whatever that state's energy, the charges +1 and −1 cross 4.50 eV above the valence-band top and 0.97 eV below the conduction-band bottom, so the donor level is at least that deep. The charge of −1 may not be stable at all, since the state at a charge of 0 may lie lower.", "Counting from the valence-band top, the study from r²SCAN's energies, in the same gap, has (+1/0) at 4.36 eV; (0/−1) unsettled at 4.58 eV. That study's energy at a charge of 0 isn't plain r²SCAN's, whose self-interaction tends to spread a carrier. The trapped electron's energy is taken from its orbital, as calculated in the same structure without that carrier. Not all of that study's levels are settled.", "At a charge of +1, it has 4 O at 1.65 Å, where Al had 4 O at 1.78 Å. At a charge of −1, it has 4 O at 1.58 to 1.67 Å, where Al had 4 O at 1.78 Å, and 2 O atoms have moved 0.7 to 0.9 Å off their sites.", "With self-interaction taken out, the study in r²SCAN traps an electron 1.11 eV from the conduction-band bottom, at a charge of 0. Methods can differ by half an eV or more on such a carrier, even on one structure.", "These further numbers aren't settled. A state at a charge of 0 isn't counted, since a carrier is bound less than in r²SCAN with its self-interaction taken out. If it is counted, then by HSE06's own states, at +1, 0 and −1, the metastable (+1/0) lies 0.36 eV below the conduction-band bottom.", "HSE06 often makes so wide a gap too narrow, by a few tenths of an eV or, in the widest, by over 2 eV, so levels may lie further from one edge or both than is given, and one just inside the true gap may be missed."], "on_the_method": {"known_error": "Twenty donors' levels were 0.13 eV from measured ones on average, but the eight deeper than 0.1 eV were 0.3 off and the worst 1.2."}}, "run_times": {"this_property": ["Our DFT code, r²SCAN single point (23 atoms, 36 k-points): 21 s on 4 vCPUs (Intel Xeon Platinum 8259CL).", "Our DFT code, HSE06 single point with band energies (23 atoms, 36 k-points, bands at 2 k-points): 74 s on 16 vCPUs (AMD EPYC).", "Our DFT code, r²SCAN single point with band energies (23 atoms, 72 k-points, bands at 4 k-points): 18 s on 4 vCPUs (AMD EPYC).", "Our DFT code, r²SCAN DFPT Γ-point phonons, permittivity and Born charges with their ground state (23 atoms, 36 k-points, further k-points of its own for the field's response): 71 s on 16 vCPUs (AMD EPYC).", "pydefect, finite-size charge corrections, 16 runs: 3 s each on 4 vCPUs (AMD EPYC), summing to 48 s.", "Its runs, timed or not, include those on the perfect crystal, and the semilocal search for the defect's structures."]}}